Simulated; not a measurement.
{"formula": "Ir4InSb12", "space_group": "Im-3", "property": "plasma frequency and Fermi velocity", "method": {"name": "r²SCAN", "program": "The DFT code and BoltzTraP2 26.3.1", "known_error": "In our tests on 28 metals, its plasma frequencies missed the measured ones by 13% in the median and were mostly too high, most of all in the magnets Fe and FeSn, at 1.7 and 2.6 times the measured."}, "notes": ["BoltzTraP2 interpolated the bands from 83 irreducible k-points. The sums over the Fermi surface are at 300 K, without spin–orbit coupling. The plasma frequency is Drude's, unscreened. All electrons are taken to have one mean free path λ, which isn't calculated. Correlations that make electrons heavier are left out."], "structure": {"cell": {"a": 9.38}, "sites": [["Ir", "8c", 0.25, 0.25, 0.25], ["In", "2a", 0, 0, 0], ["Sb", "24g", 0, 0.1534, 0.3388]], "relaxed_in": "r²SCAN", "starting_structure": "a calculated one from the Alexandria database"}, "values": {"plasma_frequency_eV": 2.25, "rms_fermi_velocity_1e5_m_per_s": 3.65, "resistivity_times_mean_free_path_1e-16_ohm_m2": 37.2}, "ground_state": {"method": "r²SCAN", "program": "dft", "energy_above_hull_meV_per_atom": 55, "magnetic_order": "none"}, "notes_on_the_results": {"notes": ["On their own k-mesh, these sums have 0.35 states per eV and atom at the Fermi level."]}, "run_times": {"this_property": ["r²SCAN single point with band energies, 5 runs (17 atoms, 5×5×5 k-mesh): from 6 s (bands at 18 k-points) to 45 s (bands at 320 k-points) on 16 vCPUs (Intel Xeon), summing to 2.0 min.", "BoltzTraP2, band interpolation and Boltzmann transport, 3 runs (17 atoms, 7 bands): from 3 s (18 irreducible k-points) to 3 s (83 irreducible k-points) on 4 vCPUs (AMD EPYC), summing to 9 s.", "Together these used 33 vCPU-minutes."]}}